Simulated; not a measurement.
{"formula": "Ag2Au5Zn4", "space_group": "P-1", "property": "Mössbauer parameters", "of": {"nucleus": "197Au"}, "method": {"name": "r²SCAN", "program": "dft", "known_error": "Those of linear gold(I) were 11 to 38% too small, and those of square-planar gold(III) up to 1.9 mm/s off, most of all where the measured one is near zero."}, "notes": ["Spin–orbit coupling is left out, which can move the gradients at and beside Au. In our tests it moved some heavy elements' by next to nothing, and Bi's in Bi₂Se₃ by over half.", "Where the asymmetry is near 1, the signs and Vzz's axis say little."], "structure": {"cell": {"a": 4.918, "b": 5.547, "c": 7.346, "alpha": 81.17, "beta": 76.71, "gamma": 79.72}, "sites": [["Ag", "2i", 0.2829, 0.1204, 0.6222], ["Au", "1a", 0, 0, 0], ["Au", "2i", 0.2206, 0.6512, 0.5086], ["Au", "2i", 0.4393, 0.2939, 0.9313], ["Zn", "2i", 0.069, 0.5429, 0.1749], ["Zn", "2i", 0.225, 0.0725, 0.2746]], "relaxed_in": "r²SCAN", "starting_structure": "a calculated one from the Alexandria database"}, "values": {"sites": {"Au1": {"isomer_shift_mm_per_s": null, "quadrupole_splitting_mm_per_s": 2.09, "Vzz_1e21_V_per_m2": 18.8, "asymmetry": 0.56, "Vzz_axis": "at 68° to its shortest bond (to Zn)"}, "Au2": {"isomer_shift_mm_per_s": null, "quadrupole_splitting_mm_per_s": 1.44, "Vzz_1e21_V_per_m2": 11.9, "asymmetry": 0.98}, "Au3": {"isomer_shift_mm_per_s": null, "quadrupole_splitting_mm_per_s": 1.88, "Vzz_1e21_V_per_m2": 16.2, "asymmetry": 0.77, "Vzz_axis": "at 86° to its shortest bond (to Zn)"}}}, "ground_state": {"method": "r²SCAN", "program": "dft", "energy_above_hull_meV_per_atom": 85, "magnetic_order": "none"}, "notes_on_the_results": {"notes": ["The parameters are for atoms at rest. Velocities are for the γ ray of 77.3 keV. The splitting has the sign of eQVzz, for the ground level's tabulated quadrupole moment Q of +547 mb (Stone, IAEA, INDC(NDS)-0833, 2021). A site's number counts its element's sites in the structure's order.", "At Au1 the isomer shift comes out as +2.06 mm/s.", "At Au2 the isomer shift comes out as +1.90 mm/s.", "At Au2 the asymmetry is so near 1 that the quadrupole splitting and Vzz have no sign.", "At Au3 the isomer shift comes out as +1.66 mm/s.", "By Löwdin's projections in the DFT code, Au1's d orbitals hold 9.79 electrons, and dxy + dx²−y² − (dxz + dyz)/2 − dz² is −0.06, with z along the axis of Vzz; Au2's d orbitals hold 9.80 electrons, and dxy + dx²−y² − (dxz + dyz)/2 − dz² is +0.02, with z along the axis of Vzz; Au3's d orbitals hold 9.79 electrons, and dxy + dx²−y² − (dxz + dyz)/2 − dz² is −0.05, with z along the axis of Vzz. These counts move charge from anions to cations, so they compare only between sites with like neighbours, and to about 0.03 electron. A positive imbalance makes Vzz more positive, but uneven p orbitals, which aren't counted, often outweigh it.", "The isomer shift is against a source in Pt, from the density at the nucleus by a straight line that is fitted to the measured shifts of 12 sites. It misses those by nearly a fifth of their range, so the shift isn't given as a value."]}, "run_times": {"this_property": ["r²SCAN single point with electric field gradients (11 atoms, 1,040 k-points): 56 s on 16 vCPUs (Intel Xeon).", "r²SCAN single point with electric field gradients on a coarser k-mesh as a check (11 atoms, 486 k-points): 94 s on 4 vCPUs (Intel Xeon).", "r²SCAN single point (11 atoms, 486 k-points): 72 s on 16 vCPUs (Intel Xeon).", "Together these used 40 vCPU-minutes."]}}